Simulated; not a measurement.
{"formula": "Pb2YInS5", "space_group": "Cmc2_1", "property": "Bader charges", "method": {"name": "r²SCAN+rVV10, with Bader's analysis of the density", "program": "our DFT code", "known_error": "In our tests on over 100 crystals, our DFT code's and VASP's mean charges of an element differed by 0.01 e in the median, and by about 0.3 e at most, in perchlorates, where our DFT code's match a calculation with all the electrons."}, "notes": ["Sites are numbered by element in the order of the structure's list, and are given only where an element's atoms differ by 0.05 e or more.", "A Bader charge is not an oxidation state: in a salt it's usually smaller, and in an alloy it also counts how the atoms share the space.", "Our own script averages the atoms' charges, and gives any maximum of the density on a bond between two like atoms of a non-metal or metalloid to those atoms.", "The values leave out spin–orbit coupling.", "The remaining notes are on the crystal's structure and ground state.", "Without spin–orbit coupling, the gap in r²SCAN+rVV10 of a compound of Pb, Bi or Po can be far wider than the real one, as it is in PbTe and Bi₂Te₃.", "With spin–orbit coupling a gap in r²SCAN+rVV10 is usually too narrow, so it needn't be nearer the real one than the gap without."], "values": {"mean_charges_e": {"Pb": 1.11, "Y": 2.02, "In": 1.31, "S": -1.11}, "charges_of_unlike_sites_e": {"S1": -1.01, "S2": -1.21, "S3": -1.24, "S4": -1.15, "S5": -0.94}, "mean_basin_volumes_Å3": {"Pb": 24.4, "Y": 14.4, "In": 17.2, "S": 27.9}}, "structure": {"cell": {"a": 3.985, "b": 17.372, "c": 12.707}, "sites": [["Pb", "4a", 0, 0.1206, 0], ["Pb", "4a", 0, 0.1322, 0.3595], ["Y", "4a", 0, 0.2096, 0.6498], ["In", "4a", 0, 0.4568, 0.2294], ["S", "4a", 0, 0.048, 0.6145], ["S", "4a", 0, 0.2857, 1.0027], ["S", "4a", 0, 0.3158, 0.2936], ["S", "4a", 0, 0.3641, 0.6575], ["S", "4a", 0, 0.4836, 0.8998]], "relaxed_in": "r²SCAN+rVV10", "starting_structure": "a calculated one from the Alexandria database"}, "ground_state": {"method": "r²SCAN+rVV10", "program": "our DFT code", "energy_above_hull_meV_per_atom": 20, "magnetic_order": "none"}, "run_times": {"this_property": ["Our DFT code, r²SCAN+rVV10 single point with Bader charges (18 atoms, 120 k-points): 25 s on 16 vCPUs (Intel Xeon)."]}}